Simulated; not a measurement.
{"formula": "LaCoSi3", "space_group": "Cmmm", "property": "orbital make-up of the electronic states", "method": {"name": "r²SCAN, with Löwdin's projections of the states", "program": "our DFT code", "known_error": "In our tests on 61 crystals, our DFT code and VASP agreed within 0.05 eV on a centre and 1 point on a share nine times in ten, but another choice of orbitals often changes a share by 10 to 60% of itself, and typically moves a centre by 0.1 eV, or by 0.3 for an early metal's d and 0.7 for a metal's p."}, "notes": ["Our DFT code projects the states on free atoms' orbitals, made orthogonal by Löwdin's method, and our own script averages over energy, so counts and shares are approximate.", "A shell's centre is the mean energy of the middle 80% of its filled states, over all its element's atoms, and its marks are the means around their 10% and 90% points. Its count includes its share of the bonds, so a formally empty shell has one too.", "Energies are from the Fermi level, and states are counted down to −12 eV, or −17 for La 5d and Si 3p. A shell may have gaps between its marks, so its centre is a mean and needn't be a level. Weight in a distant band can pull a mark far out, and the centre too.", "Densities of states are of both spins, and are converged to about 5%, except beside narrow peaks and in dips. Those at the Fermi level are averaged over about 0.1 eV, so beside a steep edge they take in its tail.", "The rest of the states lies in shells that aren't named, such as most elements' outer s, or in no orbital, as between the atoms. Most metals' empty p shells aren't projected on, so their neighbours' counts and shares take in part of that weight.", "The d shell of La is wide enough to take in part of the neighbours' states, so its weight in the filled states and at the Fermi level can be too high.", "The f shell of La is empty in the free atom, so its count is mixed in from other states, and its weight in the filled states and at the Fermi level depends much on the projection.", "The remaining notes are on the crystal's structure and ground state.", "r²SCAN puts the magnetic metals Cr, Fe and Co too low in energy beside many of their compounds, so one that has been made can seem unstable, most of all where that element is among its competing phases."], "caution": "The crystal's structure or ground state is in some doubt; see the notes after the results.", "values": {"filled_shells": {"La 5d": {"electrons_per_atom": 2.4, "centre_eV": -2.76, "lower_mark_eV": -7.9, "upper_mark_eV": -0.4}, "La 4f": {"electrons_per_atom": 0.2, "centre_eV": -1.91, "lower_mark_eV": -5.6, "upper_mark_eV": -0.3}, "Co 3d": {"electrons_per_atom": 8.0, "centre_eV": -1.76, "lower_mark_eV": -3.4, "upper_mark_eV": -0.5}, "Si 3p": {"electrons_per_atom": 2.8, "centre_eV": -3.24, "lower_mark_eV": -8.2, "upper_mark_eV": -0.8}}, "states_at_the_fermi_level_per_eV_per_atom": 0.45, "mean_states_per_eV_per_atom_in_ranges_from_the_fermi_level": {"−1.5 to 0 eV": 0.84, "−0.3 to 0 eV": 0.58, "0 to 0.3 eV": 0.48, "0 to 1.5 eV": 0.33}, "shares_at_the_fermi_level_percent": {"Co 3d": 40, "Si 3p": 27, "La 5d": 21, "La 4f": 2, "the rest": 9}, "states_at_the_fermi_level_per_eV_per_atom_of_its_element": {"La 5d": 0.47, "La 4f": 0.053, "Co 3d": 0.9, "Si 3p": 0.2}}, "structure": {"cell": {"a": 4.057, "b": 21.3, "c": 4.145}, "sites": [["La", "4i", 0, 0.1677, 0], ["Co", "4j", 0, 0.3949, 0.5], ["Si", "4i", 0, 0.4447, 0], ["Si", "4j", 0, 0.0555, 0.5], ["Si", "4j", 0, 0.2847, 0.5]], "relaxed_in": "r²SCAN", "starting_structure": "a guess, made by putting other elements into a structure that a learned potential had relaxed, and scaling its cell"}, "ground_state": {"method": "r²SCAN", "program": "our DFT code", "energy_above_hull_meV_per_atom": 102, "magnetic_order": "antiferromagnetic", "kind_of_order_is_decided_in_this_method": false}, "notes_on_the_results": {"notes": ["Within 1.5 eV of the Fermi level the density of states, per eV and atom and averaged over about 0.1 eV, is highest (1.29) at −0.85 eV. Within 1.5 eV of the Fermi level it is lowest (0.23) at +0.70 eV.", "The remaining notes are on the crystal's structure and ground state.", "The crystal lies 102 meV per atom above another structure of this formula, one from the Materials Project in space group I4mm.", "The magnetic order is undecided, since the lowest states are too close to rank with confidence. DFT often gives a metal weak moments that the real one lacks, so this one's may not be real."]}, "run_times": {"this_property": ["Our DFT code, r²SCAN single point with density of states (20 atoms, 180 k-points, 1,008-point k-mesh for the density of states, spin-polarised): 58 s on 16 vCPUs (AMD EPYC)."]}}